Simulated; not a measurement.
{"formula": "CsCdCl3", "space_group": "Pm-3m", "property": "Seebeck coefficient against doping and temperature", "of": {"carriers": "electrons"}, "method": {"name": "Boltzmann equation at a constant relaxation time, on r²SCAN's bands with spin–orbit coupling and without rVV10", "program": "The DFT code and BoltzTraP2 26.3.1", "known_error": "In our only tests with gaps over 1 eV in r²SCAN, on three oxides and TiCoSb, whose gaps reach 2.2 eV, it fell short of all 14 measured coefficients, typically by a third."}, "notes": ["BoltzTraP2 interpolated the bands from 138 k-points that symmetry leaves distinct, and misses further points near the edges by about 1 meV.", "Each mass is that of one parabolic band with as many electrons and the same conductivity or Seebeck coefficient.", "While one sign of carrier conducts, the coefficient depends on how the relaxation time changes with energy, and not on its length. The second set of values has scattering in proportion to the density of states, which in doped crystals missed measurements by more, nearly always falling short, and sometimes had the wrong sign.", "The highest power factor is sought among the dopings of 10¹⁷ to 10²¹ per cm³ that give the coefficient the carriers' own sign, and leave the Fermi level within 0.5 eV of the gap.", "Doping only moves the Fermi level in the static crystal's bands, which is crude at 10²¹ per cm³. Phonon drag and polarons are left out, and whether the crystal can be so doped or so heated isn't calculated.", "The remaining notes are on the crystal's structure and ground state.", "The gap of a halide in r²SCAN+rVV10 is typically 25 to 35% too narrow, by our tests."], "caution": "Some of these results are doubtful; see the notes after them.", "structure": {"cell": {"a": 5.218}, "sites": [["Cs", "1a", 0, 0, 0], ["Cd", "1b", 0.5, 0.5, 0.5], ["Cl", "3c", 0, 0.5, 0.5]], "relaxed_in": "r²SCAN+rVV10", "starting_structure": "a calculated one from the Materials Project"}, "values": {"net_doping_per_cm3": [1e+18, 1e+19, 1e+20, 1e+21], "seebeck_coefficient_microvolt_per_K": {"300 K": [-328, -147, -40, null], "600 K": [-418, -226, -77, null], "900 K": [-471, -277, -110, null]}, "seebeck_coefficient_with_scattering_by_density_of_states_microvolt_per_K": {"300 K": [-280, -110, -23, null], "600 K": [-369, -182, -48, null], "900 K": [-422, -229, -73, null]}, "conductivity_over_relaxation_time_1e18_per_ohm_m_s": {"300 K": [0.1, 1.0, 9.2, null], "600 K": [0.098, 0.97, 9.1, null], "900 K": [0.096, 0.95, 9.0, null]}, "fermi_level_above_the_conduction_band_bottom_eV": {"300 K": [-0.03, 0.05, 0.27, null], "600 K": [-0.12, 0.01, 0.26, null], "900 K": [-0.23, -0.04, 0.25, null]}, "conductivity_mass_in_electron_masses": {"300 K": [0.28, 0.28, 0.31, null], "600 K": [0.29, 0.29, 0.31, null], "900 K": [0.29, 0.3, 0.31, null]}, "seebeck_mass_in_electron_masses": {"300 K": [0.27, 0.28, 0.29, null], "600 K": [0.28, 0.28, 0.29, null], "900 K": [0.28, 0.28, 0.29, null]}, "highest_power_factor_over_relaxation_time_1e10_W_per_m_K2_s": {"300 K": 2.2, "600 K": 6.1, "900 K": 11}, "doping_at_that_power_factor_per_cm3": {"300 K": 1e+19, "600 K": 4e+19, "900 K": 7e+19}, "seebeck_coefficient_at_that_power_factor_microvolt_per_K": {"300 K": -130, "600 K": -132, "900 K": -133}, "gap_of_these_bands_eV": 2.52}, "ground_state": {"method": "r²SCAN+rVV10", "program": "dft", "energy_above_hull_meV_per_atom": 0, "magnetic_order": "none"}, "notes_on_the_results": {"notes": ["The bands have a gap of 2.52 eV, against a gap of 2.53 eV without spin–orbit coupling.", "Within 0.3 eV of their bottom, the conduction bands have minima at Γ (one valley).", "A null Seebeck coefficient at one doping is where the Fermi level would lie over 0.5 eV beyond the gap, which wasn't calculated."]}, "run_times": {"this_property": ["r²SCAN single point, 2 runs (5 atoms): 4 s (54 k-points) and 5 s (256 k-points) on 4 vCPUs (AMD EPYC).", "r²SCAN single point with band energies, 2 runs (5 atoms, 54 k-points): 5 s (bands at 36 k-points) and 5 s (bands at 10 k-points) on 4 vCPUs (AMD EPYC).", "r²SCAN+SOC single point with band energies (5 atoms, 54 k-points, bands at 19 k-points): 9 s on 4 vCPUs (AMD EPYC).", "r²SCAN+SOC single point with band energies, 2 runs (5 atoms, 54 k-points): 5 s (bands at 74 k-points) and 8 s (bands at 85 k-points) on 16 vCPUs (AMD EPYC).", "BoltzTraP2, band interpolation and Boltzmann transport (5 atoms, 7 bands, 138 irreducible k-points): 5 s on 4 vCPUs (AMD EPYC).", "BoltzTraP2, band interpolation and search for valleys (5 atoms, 7 bands, 138 irreducible k-points): 3 s on 4 vCPUs (AMD EPYC).", "Together these used 5.9 vCPU-minutes."]}}